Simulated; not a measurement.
{"formula": "V2Pd6Zn", "space_group": "Fmmm", "property": "magnetocrystalline anisotropy and orbital moments", "method": {"name": "r²SCAN with spin–orbit coupling, in the projected form, by second variation, summed by tetrahedra", "program": "dft", "known_error": "On 20 ferromagnetic metals in our tests, given their measured structures and orders, it had the measured easy direction for 16 and the anisotropy constant within a factor of two for 10, but another order can reverse its sign. r²SCAN has no unique form for spins that can tilt. On 60 random magnets with small cells, in the DFT code but with smearing, older PAW data and coarser k-meshes, the spin–orbit part in its multicollinear form, which we trust less, differed from the projected form's by a median of 21%, and had the other sign for 6. In the projected form, second variation came within 10% of self-consistent runs for 56 of the 58 of those that had both."}, "notes": ["The anisotropy is for 0 K, and includes the dipolar energy. We haven't tested the orbital moments against measurements."], "caution": "The crystal's structure or ground state is in some doubt; see the notes after the results.", "structure": {"cell": {"a": 4.469, "b": 8.783, "c": 13.409}, "sites": [["V", "8i", 0, 0, 0.3368], ["Pd", "8h", 0, 0.3427, 0], ["Pd", "16m", 0, 0.1556, 0.169], ["Zn", "4a", 0, 0, 0]], "relaxed_in": "r²SCAN", "starting_structure": "a calculated one from the Alexandria database"}, "values": {"anisotropy_constant_MJ_per_m3": 0.17, "anisotropy_energy_meV_per_magnetic_atom": 0.07, "easy_axis": "b", "hard_axis": "a", "direction_is_clear_of_the_k_point_error": true, "orbital_moments_μB": {"spins along b": {"V": 0.024}, "spins along c": {"V": 0.02}}}, "ground_state": {"method": "r²SCAN", "program": "dft", "energy_above_hull_meV_per_atom": 99, "magnetic_order": "antiferromagnetic"}, "notes_on_the_results": {"notes": ["In the calculated order, spins are opposed in all of the V–V pairs at 3.23 Å and in all at 4.38 Å. The real crystal's pattern can be another.", "Spin–orbit coupling is added to the collinear state by second variation. In r²SCAN the spin moments within atomic spheres are V ±1.49 μB.", "The easiest direction is b. Spins along c cost 0.070 meV per magnetic atom more, and along a, the hardest, 0.142. The barrier between the first two is K = 0.170 MJ/m³, to within about 0.046 from the k-points and how they are summed.", "In meV per magnetic atom, the energy along c less that along b is made of +0.0345 from spin–orbit coupling in second variation with smearing, +0.0295 from removing the smearing and +0.0058 from the dipolar fields between the atoms (without a sample's shape). Half the change in each element's spin–orbit energy is V −0.0325, Pd +0.0683, Zn −0.0113. That splits what two elements cause together equally between them, and would add up to the first part if second order were exact. The shares leave out what removing the smearing adds, so they are at best a rough guide to which element causes the anisotropy.", "Orbital moments are means over a site's atoms, projected on orthogonalised (Löwdin) atomic orbitals, in second variation, and positive where parallel to the atom's spin.", "The dipolar part is summed over the spin density of the run without spin–orbit coupling. It leaves out each atom's field on itself, taking an atom to be all the points that lie nearest to it. With touching spheres as the atoms, it would be +0.007 meV per magnetic atom, in place of +0.006.", "In its projected form, r²SCAN sees the spin density only along the direction that is being tested, so a tilt of the spins away from that direction has no exchange field.", "The finest k-mesh has 1,152 points. The directions' energies are summed on it by tetrahedra, which have no smearing but converge more slowly with the k-mesh. The density, the spin and orbital moments and the elements' shares have a Gaussian smearing of 0.1 eV. The PAW data and the cutoff, of 429 eV, are the defaults of the DFT code.", "The remaining notes are on the crystal's structure and ground state.", "Only some starts reach its moments, and DFT often gives such a metal moments that the real one lacks, so this one's may not be real."]}, "run_times": {"this_property": ["r²SCAN single point (18 atoms, 144 k-points, spin-polarised): 1.9 min on 8 vCPUs (Intel Xeon).", "NumPy and SciPy, dipolar sum over the spin density: 18 s on 8 vCPUs (Intel Xeon).", "r²SCAN single point with force-theorem magnetic anisotropy, continued from the converged state (18 atoms, 144 k-points, 1,152-point k-mesh for the non-self-consistent bands, spin-polarised): 15 min on 8 vCPUs (Intel Xeon).", "Together these used 2.3 vCPU-hours."]}}